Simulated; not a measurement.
{"formula": "Sr2CrSbO6", "space_group": "P2_1/c", "property": "band gap and magnetic moments under pressure", "method": {"name": "r²SCAN+U (U = 1 eV on Cr), from cells of slightly less and more volume with the shape and atoms relaxed, at 0 K", "program": "dft", "known_error": "In our tests of r²SCAN on nine mostly stiff crystals without moments, the gap's dE/d ln V was on average 1.0 eV from the measured one and its dE/dP 7 meV per GPa, though a soft crystal's error per GPa can be many times that, and those tests say nothing of a magnet's slopes."}, "notes": ["The slopes leave out spin–orbit coupling, which can change them.", "The remaining notes are on the crystal's structure and ground state.", "In our tests on oxides, the gap in r²SCAN with a U missed measured ones by 0.5 eV on average, and was about as often too wide as too narrow.", "r²SCAN+U can choose the wrong magnetic order, or give one to a crystal that really has none."], "caution": "Some of these results are doubtful; see the notes after them.", "values": {"gap_slope_with_pressure_meV_per_GPa": 25.9, "gap_slope_with_log_volume_eV": -4.4, "least_direct_gap_slope_with_log_volume_eV": -4.79, "log_moment_slope_with_log_volume": 0.16, "hydrostatic_bulk_modulus_GPa": 170}, "structure": {"cell": {"a": 5.603, "b": 5.566, "c": 9.648, "beta": 125.49}, "sites": [["Sr", "4e", 0.2474, 0.0057, 0.7497], ["Cr", "2a", 0, 0, 0], ["Sb", "2d", 0.5, 0, 0.5], ["O", "4e", 0.2167, 0.2401, 0.4737], ["O", "4e", 0.2342, 0.7422, 0.4738], ["O", "4e", 0.3016, 0.0017, 0.2514]], "relaxed_in": "r²SCAN+U (U = 1 eV on Cr)", "starting_structure": "a calculated one from the Open Quantum Materials Database"}, "ground_state": {"method": "r²SCAN+U", "program": "dft", "energy_above_hull_meV_per_atom": 0, "band_gap_eV": 2.1, "band_gap_with_spin_orbit_eV": 2.1, "magnetic_order": "antiferromagnetic"}, "notes_on_the_results": {"notes": ["With 2% less and more volume (steps of 0.02 in ln V), and the shape and atoms relaxed, in the same magnetic order, the pressure changes by +3.53 and −3.26 GPa, which is a bulk modulus of 170 GPa. Each 1% of volume changes a by 0.30%, b by 0.32% and c by 0.35%, and the angles too.", "The r²SCAN+U gap changes by +94 meV when squeezed and by −82 meV when stretched, so dE/d ln V is −4.40 eV and dE/dP is 25.9 meV per GPa.", "The least direct gap changes by +104 meV when squeezed and by −88 meV when stretched, so its dE/d ln V is −4.79 eV and its dE/dP is 28.2 meV per GPa.", "The integral of the spin density's size, which is 0.32 μB per atom, changes by −0.31% when squeezed and by +0.32% when stretched, so d ln m/d ln V is 0.16.", "Its elastic constants didn't settle whether the structure is mechanically stable, and these results are for it with its symmetry kept.", "The remaining notes are on the crystal's structure and ground state.", "In its magnetic order, a distortion strains the crystal by up to 0.2% and shifts atoms by up to 0.05 Å, which is averaged out in the structure that is given."]}, "run_times": {"this_property": ["r²SCAN+U relaxation in a fixed cell, 11 runs (40 atoms, 90 k-points, spin-polarised): from 52 s (1 step) to 11 min (9 steps) on 16 vCPUs, summing to 33 min.", "r²SCAN+U single point with band energies, 3 runs (40 atoms, 90 k-points, bands at 56 k-points, spin-polarised): 93 to 95 s each on 16 vCPUs (AMD EPYC), summing to 4.7 min.", "Together these used 9.9 vCPU-hours."]}}